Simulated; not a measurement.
{"formula": "Rb2K2OI2", "space_group": "I4/mmm", "property": "point defect", "of": {"defect": "interstitial H"}, "method": {"name": "r²SCAN+rVV10 supercell at one k-point, searched from several starting structures in PBEsol, corrected for its size, and set against HSE06's band edges", "program": "VASP 6.6.1, with our DFT code for the band edges and the permittivity, and pydefect 0.10.1 for the correction", "known_error": "Hydrogen's levels were 0.07 eV from measured ones on average in eight semiconductors; formation energies were 0.5 eV off for Schottky and Frenkel pairs, nearly all in halides, and a like calculation of neutral oxygen vacancies was 0.8 eV off."}, "notes": ["Charges from +1 to −1 were calculated, in a supercell of 56 atoms whose images lie 10.6 Å apart. There, at one mean-value k-point, away from Γ, VASP relaxed eleven defect structures with PBEsol, and then, with r²SCAN+rVV10, the best at each charge that the defect held. A relaxation stops, often at its first step in the second functional, once it is predicted to gain under 4 meV more in the first or 8 meV in the second, and that gain is counted. One that runs out of steps may have up to 50 meV left. The size correction (after Kumagai and Oba) uses a static permittivity of 5.6 to 6.0 by axis.", "Only its likeliest places were calculated, so a lower one may have been missed. Only the nearest neighbours are listed, so longer bonds may be left out. HSE06 often makes so wide a gap too narrow, by a few tenths of an eV or, in the widest, by over 2 eV, so levels may lie further from one edge or both than is given, and one just inside the true gap may be missed. The edges' error also passes into the formation energies of charged states, and of those with a shallow or localised carrier.", "The remaining notes are on the crystal's structure and ground state.", "The gap in r²SCAN+rVV10 is typically 20 to 30% too narrow, by our tests."], "caution": "Some of these results are doubtful; see the notes after them.", "structure": {"cell": {"a": 5.289, "c": 17.948}, "sites": [["Rb", "4e", 0, 0, 0.1495], ["K", "4c", 0, 0.5, 0], ["O", "2a", 0, 0, 0], ["I", "4e", 0, 0, 0.3583]], "relaxed_in": "r²SCAN+rVV10", "starting_structure": "a calculated one, made by putting other elements into a structure from the Materials Project or the Crystallography Open Database and relaxing it with the learned potential PET-OMat"}, "values": {"host_band_gap_eV": 2.44, "stable_charges": [1, -1], "further_charges_may_be_stable": true, "transition_levels": [{"charges": "+1/-1", "above_valence_band_eV": 2.22, "below_conduction_band_eV": 0.22}], "formation_energy_with_fermi_level_at_valence_band_top_eV": {"+1": -1.3, "-1": 3.15}, "formation_energy_with_fermi_level_in_mid_gap_eV": -0.08, "growth_for_these_energies": {"favours_the_defect": "most", "chemical_potentials_from_elements_at_0_K_eV": {"H": -0.71}, "in_equilibrium_with": ["H₂ gas at 1000 K and 1 bar"]}}, "ground_state": {"method": "r²SCAN+rVV10", "program": "our DFT code", "energy_above_hull_meV_per_atom": 0, "magnetic_order": "none"}, "notes_on_the_results": {"notes": ["Aligned by the mean electrostatic potential, HSE06's valence-band top lies 0.67 eV below r²SCAN+rVV10's, and its conduction-band bottom 0.19 eV above r²SCAN+rVV10's, whose gap is 1.58 eV with the supercell's settings. These values leave out spin–orbit coupling, which hardly changes the ground state's gap. Unless it is said below, a deep level stays put while those edges move, so its depth changes by that edge's shift.", "The level (+1/−1) takes more than one electron at once, but there the charge 0 lies 0.08 eV higher by a hydrogen-like estimate, so near that a negative U isn't shown.", "At a charge of +1, it has 1 O at 0.96 Å. At a charge of −1, it has 4 Rb at 2.87 Å.", "H₂ is taken as no richer than at 1000 K and 1 bar, and all else is at 0 K. Steam and hydrogen's other gaseous compounds are counted only as solids at 0 K, so in a crystal that hydrogen reduces easily the true formation energy is higher. With the Fermi level less than 1.30 eV above the valence-band top its energy is below zero, so it would form until it had pushed the Fermi level back."]}, "run_times": {"this_property": ["Our DFT code, r²SCAN single point, 2 runs (7 atoms): 6 s (147 k-points) and 7 s (36 k-points) on 4 vCPUs.", "Our DFT code, r²SCAN single point with band energies, 3 runs (7 atoms): from 5 s (36 k-points, bands at 4 k-points) to 11 s (72 k-points, bands at 4 k-points) on 4 vCPUs, summing to 27 s.", "Our DFT code, HSE06 single point (7 atoms, 75 k-points): 34 s on 16 vCPUs (Intel Xeon).", "Our DFT code, r²SCAN DFPT Γ-point phonons, permittivity and Born charges with their ground state (7 atoms, 75 k-points, further k-points of its own for the field's response): 29 s on 16 vCPUs (Intel Xeon).", "pydefect, finite-size charge corrections, 13 runs: 2 to 4 s each on 4 vCPUs, summing to 36 s.", "Its runs, timed or not, include those on the perfect crystal, and any on an element, but not those behind its hull of competing phases."]}}